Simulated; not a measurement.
{"formula": "RbTl2Br3", "space_group": "Immm", "property": "relaxed structure and formation energy", "method": {"name": "r²SCAN+rVV10", "program": "our DFT code"}, "notes": ["A learned potential took the relaxation's first steps, and DFT finished it. No distortion of lower symmetry was looked for, except any that an order of spins or orbitals brings, so the crystal may be unstable against one.", "The values with spin–orbit coupling rest on a further run, with no atom moved. All the others leave it out. In our tests on six compounds, our DFT code and VASP differed by 0.01 eV per atom on average in the coupling's effect on the formation energy.", "The hull is built from a list of measured and predicted phases of these elements, in the same method. Most of those were relaxed by a learned potential and then loosely by DFT, which in a few left the potential's cell as it was.", "Without spin–orbit coupling, which lowers free atoms of Tl, Pb, Bi and Po, the cohesive energy is too high.", "A label such as Br1 counts that element's sites, in the structure's order.", "The formation energy is relative to bcc Rb, hcp Tl and solid Br₂.", "Our list of phases has no other structure of this formula, so none was compared.", "Without spin–orbit coupling, the gap in r²SCAN+rVV10 of a halide of Tl or Pb is typically about 10% too narrow.", "With spin–orbit coupling a gap in r²SCAN+rVV10 is usually too narrow, so it needn't be nearer the real one than the gap without."], "values": {"formation_energy_eV_per_atom": -1.273, "energy_above_hull_meV_per_atom": 25, "cohesive_energy_eV_per_atom": 2.94, "band_gap_eV": 3.2, "gap_is_direct": true, "least_direct_gap_eV": 3.2, "density_g_per_cm3": 5.45, "volume_Å3_per_atom": 37.25, "magnetic_order": "none", "formation_energy_with_spin_orbit_eV_per_atom": -1.215, "band_gap_with_spin_orbit_eV": 2.89, "least_direct_gap_with_spin_orbit_eV": 2.89, "dimensions_of_bonding": 3, "is_polar": false, "nearest_neighbours_Å": {"Tl–Br": 3.3, "Rb–Br": 3.34}, "neighbours": {"Rb": "6 Br (2 at 3.34 and 4 at 3.39 Å) [RbBr₆ octahedron]", "Tl": "6 Br (2 at 3.30, 2 at 3.33 and 2 at 3.34 Å) [TlBr₆ octahedron]", "Br1": "4 Tl at 3.33 Å and 2 Rb at 3.34 Å", "Br2": "4 Tl (2 at 3.30 and 2 at 3.34 Å) and 2 Rb at 3.39 Å"}, "lowest_mixture_of_other_formulas": [{"formula": "TlBr", "space_group": "Pm-3m", "share_of_atoms": 0.667, "formation_energy_eV_per_atom": -0.954, "structure_is_from": "the Materials Project"}, {"formula": "RbBr", "space_group": "Pm-3m", "share_of_atoms": 0.333, "formation_energy_eV_per_atom": -1.985, "structure_is_from": "the Materials Project"}], "energy_above_that_mixture_meV_per_atom": 25}, "structure": {"cell": {"a": 4.723, "b": 6.674, "c": 14.18}, "sites": [["Rb", "2a", 0, 0, 0], ["Tl", "4i", 0, 0, 0.3341], ["Br", "2d", 0.5, 0, 0.5], ["Br", "4j", 0.5, 0, 0.1713]], "relaxed_in": "r²SCAN+rVV10", "before_relaxation": {"source": "a calculated one from the Alexandria database", "space_group": "Immm", "cell": {"a": 4.838, "b": 6.826, "c": 14.49}, "sites": [["Rb", "2a", 0, 0, 0], ["Tl", "4i", 0, 0, 0.3341], ["Br", "2d", 0.5, 0, 0.5], ["Br", "4j", 0.5, 0, 0.1721]]}}, "notes_on_the_results": {"notes": ["Through its 6 Br, Tl shares edges with 7 Tl, and corners with 4 Tl (Tl–Br–Tl 177 to 180°). That count leaves out Rb.", "The RbBr in the mixture lies 3 meV per atom below its usual form, which is in space group Fm-3m (COD 9009737).", "The relaxed crystal is itself among the listed phases, one from Alexandria.", "No moments survive from a start with parallel spins.", "The band gap is direct, at a point near k = (0, 0.51, 0). The valence bands are as high at the zone-boundary point k = (0.5, 0.5, 0.5), to within 0.01 eV. Here k is in the reciprocal axes of the conventional cell."], "on_the_method": {"known_error": "On compounds with a large volume per atom in our tests, it missed measured formation enthalpies by 0.06 eV per atom and volumes by 1.7% on average. Its competing phases and elements may have used any of our builds. Put on one zero, their energies agreed within 0.13 meV per atom in nine of ten, but about one magnetic run in fifty ended in another state."}}, "run_times": {"relaxation_and_ground_state": ["The learned potential PET-MAD, first guess at the structure, which DFT may not use (6 atoms): 12 s on 4 vCPUs (AMD EPYC).", "Our DFT code, r²SCAN+rVV10 single point, 2 runs (6 atoms): 8 s (24 k-points) and 11 s (48 k-points, spin-polarised) on 4 vCPUs (Intel Xeon).", "Our DFT code, r²SCAN+rVV10 relaxation (6 atoms, 48 k-points, 6 steps): 24 s on 4 vCPUs (Intel Xeon).", "Our DFT code, r²SCAN+rVV10 relaxation (6 atoms, 200 k-points, 4 steps): 9 s on 16 vCPUs (Intel Xeon).", "Our DFT code, r²SCAN+rVV10 single point with band energies, 3 runs (6 atoms, 48 k-points): from 10 s (bands at 10 k-points) to 32 s (bands at 63 k-points) on 4 vCPUs (Intel Xeon), summing to 56 s.", "Our DFT code, r²SCAN+rVV10+SOC single point with band energies (6 atoms, 24 k-points, bands at 10 k-points): 11 s on 4 vCPUs (Intel Xeon).", "Our DFT code, r²SCAN+rVV10+SOC single point with band energies (6 atoms, 24 k-points, with a search for the band edges over many further k-points): 10 s on 16 vCPUs (Intel Xeon).", "Together these used 13 vCPU-minutes."]}}